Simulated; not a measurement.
{"formula": "Sc6MnAs2", "space_group": "P-62m", "property": "magnetic ground state among collinear orders", "method": {"name": "r²SCAN", "program": "dft", "known_error": "On metals of V to Ni other than oxides and halides in our tests, it told rightly whether a magnet has a net moment or is an antiferromagnet in 82 of 96, made strong magnets' net moments 14% too large on average, and gave moments to 13 of 22 that have no magnetic order. Its competing phases and elements may have used any of our builds. Put on one zero, their energies agreed within 0.13 meV per atom in nine of ten, but about one magnetic run in fifty ended in another state."}, "notes": ["The moments are spins alone, and a site's is that within a sphere whose radius is about 0.4 of its atom's shortest bond.", "A label such as Sc1 counts that element's sites, in the structure's order.", "The polarisation is averaged over about 0.1 eV.", "Moments that are too large can reverse the polarisation's sign, as they do in iron.", "In our tests r²SCAN made most magnetic metals' net moments too large, a few by over half. A weak moment can be several times too large, and even a large one may not be real."], "caution": "Some of these results are doubtful; see the notes after them.", "values": {"magnetic_order": "ferrimagnetic", "kind_of_order_is_decided_in_this_method": true, "net_moment_μB_per_formula_unit": 1.5, "magnetisation_T": 0.095, "site_moments_μB": {"Sc1": 0.49, "Sc2": 0.42, "Mn": -3.28}, "spin_polarisation_at_fermi_level_percent": 41, "list_of_orders": [{"order": "parallel spins on Mn", "energy_meV_per_magnetic_atom": 0}, {"order": "spins opposed in none of the Mn–Mn pairs at 4.03 Å and 1/3 at 7.27 Å", "energy_meV_per_magnetic_atom": 59}, {"order": "spins opposed in none of the Mn–Mn pairs at 4.03 Å and 2/3 at 7.27 Å", "energy_meV_per_magnetic_atom": 114}, {"order": "spins opposed in all of the Mn–Mn pairs at 4.03 Å and none at 7.27 Å", "energy_meV_per_magnetic_atom": 194}]}, "structure": {"cell": {"a": 7.275, "c": 4.028}, "sites": [["Sc", "3f", 0.4106, 0, 0], ["Sc", "3g", 0.7538, 0, 0.5], ["Mn", "1a", 0, 0, 0], ["As", "2d", "1/3", "2/3", 0.5]], "relaxed_in": "r²SCAN", "starting_structure": "a calculated one, made by putting other elements into a structure from the Materials Project or the Crystallography Open Database and relaxing it with the learned potential PET-OMat"}, "ground_state": {"method": "r²SCAN", "program": "dft", "energy_above_hull_meV_per_atom": 0}, "notes_on_the_results": {"notes": ["By their coarse meshes of k-points, the list's energies can be several meV off.", "The largest moments, on Mn, are outweighed by an opposed spin that is spread over the other atoms and between them.", "This is the lowest state found from six collinear starts. The list's distances and energies, per Mn, are from rougher runs with fewer k-points, on the structure relaxed from parallel spins. With the two compared states relaxed and with the full k-points, the best other state of short period whose large spins aren't parallel (spins opposed in none of the pairs at 4.03 Å and 2/3 at 7.27 Å) lies 105 meV per Mn higher. An order that turns over less often, as with two layers up and two down, or unevenly, as with one spin in four, lies closer to parallel spins, at +57 meV per Mn with the full k-points, but isn't counted as the best other state. The list leaves out further states, from +220 up."]}}